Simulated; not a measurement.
{"formula": "Cs4RaCl6", "space_group": "R-3c", "property": "electric field gradients and quadrupole couplings", "method": {"name": "r²SCAN+rVV10", "program": "dft", "known_error": "In our tests on 74 crystals, 83 quadrupole couplings of various elements lay typically 10% from the measured ones, and within 25% four times in five, though small ones can be far off."}, "notes": ["The gradients are for atoms at rest. Vzz is the tensor's principal value of largest size. A coupling is the size of eQVzz/h, for the isotope's tabulated quadrupole moment Q (Stone, IAEA, INDC(NDS)-0833, 2021). A site's number counts its element's sites in the structure's order.", "We haven't compared a gradient at Ra with measurement, so the known error doesn't cover it.", "The values leave out spin–orbit coupling.", "The remaining notes are on the crystal's structure and ground state.", "Nearly all the compounds of Ra from which the hull is built are copies of like elements' compounds, so a missing competing phase is likelier than usual.", "The gap of a halide in r²SCAN+rVV10 is typically 25 to 35% too narrow, by our tests."], "caution": "Some of these results are doubtful; see the notes after them.", "values": {"sites": {"Cs1": {"Vzz_1e21_V_per_m2": -3.67, "asymmetry": 0.0, "isotope": "133Cs", "quadrupole_coupling_size_MHz": 0.305, "highest_NQR_line_MHz": 0.065}, "Cs2": {"Vzz_1e21_V_per_m2": 1.94, "asymmetry": 0.43, "isotope": "133Cs", "quadrupole_coupling_size_MHz": 0.161, "highest_NQR_line_MHz": 0.034}, "Ra": {"Vzz_1e21_V_per_m2": -1.22, "asymmetry": 0.0}, "Cl": {"Vzz_1e21_V_per_m2": 0.71, "asymmetry": 0.89, "Vzz_axis": "at 70° to its shortest bond (to Ra)", "isotope": "35Cl", "quadrupole_coupling_size_MHz": 1.41, "highest_NQR_line_MHz": 0.79}}}, "structure": {"cell": {"a": 13.335, "c": 16.823}, "sites": [["Cs", "6a", 0, 0, 0.25], ["Cs", "18e", 0.3744, 0, 0.25], ["Ra", "6b", 0, 0, 0], ["Cl", "36f", 0.0301, 0.2006, 0.3921]], "relaxed_in": "r²SCAN+rVV10", "starting_structure": "a guess, made by putting other elements into another crystal's structure, with its cell estimated from like compounds, by learned potentials and a fit to DFT's volumes"}, "ground_state": {"method": "r²SCAN+rVV10", "program": "dft", "energy_above_hull_meV_per_atom": 67, "magnetic_order": "none"}, "notes_on_the_results": {"notes": ["By Löwdin's projections, Cl's p orbital along the axis of Vzz holds 1.82 electrons, and the two across it 1.83 each on average. These counts move charge from anions to cations, so they compare only between sites with like neighbours, and to about 0.03 electron. In our tests an imbalance of under 0.2 electron followed the gradient poorly.", "Where the asymmetry is near 1, Vzz's sign and axis say little."]}, "run_times": {"this_property": ["r²SCAN+rVV10 single point with electric field gradients (22 atoms, 54 k-points): 27 s on 16 vCPUs (Intel Xeon).", "r²SCAN+rVV10 single point (22 atoms, 54 k-points): 37 s on 16 vCPUs (Intel Xeon).", "Together these used 17 vCPU-minutes."]}}